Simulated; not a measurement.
{"formula": "Rb2SrNpTe4", "space_group": "P2/m", "property": "Mössbauer parameters", "of": {"nucleus": "237Np"}, "method": {"name": "r²SCAN+rVV10", "program": "dft", "known_error": "In our tests its isomer shifts missed 6 measured ones by 6 mm/s on average, of a range of 92."}, "notes": ["The parameters are for atoms at rest. They are calculated with harder PAW data than usual. Velocities are for the γ ray of 59.54 keV. The coupling is eQVzz, for the ground level's tabulated quadrupole moment Q of +3886 mb (Stone, IAEA, INDC(NDS)-0833, 2021).", "The isomer shift is against NpAl₂, from the density at the nucleus by a straight line that is fitted to the measured shifts of 6 sites. So few sites, of which only one is in a metal, make the known error itself unsure. The one of Np(VI) was missed by 16 mm/s when it was left out of the fit. We haven't compared this nucleus's calculated couplings with measured ones.", "Spin–orbit coupling is left out, which can move the gradients at and beside Np and Te. In our tests it moved some heavy elements' by next to nothing, and Bi's in Bi₂Se₃ by over half.", "The gradients are those of the magnetic state, whose order, uneven filling of the orbitals or slight distortion can give a site a gradient or an asymmetry that the structure's symmetry forbids.", "The remaining notes are on the crystal's structure and ground state.", "A partly filled 5f shell has several states in r²SCAN, and a calculation can end in one that is up to 0.1 eV per atom above the lowest, with another gap and another ranking of the magnetic orders.", "The ground state's moments on neptunium are the spins alone, without the orbital moments that spin–orbit coupling brings. The real moments on neptunium, and their order, may be quite different, or they may vanish.", "r²SCAN+rVV10 can choose the wrong magnetic order, or give one to a crystal that really has none."], "caution": "The crystal's structure or ground state is in some doubt; see the notes after the results.", "values": {"sites": {"Np": {"isomer_shift_mm_per_s": 6, "quadrupole_coupling_mm_per_s": null}}}, "structure": {"cell": {"a": 8.182, "b": 4.633, "c": 8.732, "beta": 107.2}, "sites": [["Rb", "1a", 0, 0, 0], ["Rb", "1e", 0.5, 0.5, 0], ["Sr", "1f", 0, 0.5, 0.5], ["Np", "1g", 0.5, 0, 0.5], ["Te", "2m", 0.2588, 0, 0.7069], ["Te", "2n", 0.2823, 0.5, 0.2983]], "relaxed_in": "r²SCAN+rVV10", "starting_structure": "a calculated one from the Alexandria database"}, "ground_state": {"method": "r²SCAN+rVV10", "program": "dft", "energy_above_hull_meV_per_atom": 48, "magnetic_order": "antiferromagnetic"}, "notes_on_the_results": {"notes": ["At Np the calculation gives a quadrupole coupling eQVzz of −27.04 mm/s, from Vzz = −13.8 at 29° to its shortest bond (to Te) and η = 0.14, with Vzz in 10²¹ V/m².", "No quadrupole coupling is given as a value, since the f shell may be partly filled, and this calculation can't be relied on for which of its orbitals are filled.", "No hyperfine field is given, since at Np it usually comes mostly from the 5f electrons' orbital moment, which needs spin–orbit coupling.", "The remaining notes are on the crystal's structure and ground state.", "In r²SCAN+rVV10, a gap as narrow as this crystal's is often half the real one, or less."]}, "run_times": {"this_property": ["r²SCAN+rVV10 single point with electric field gradients (16 atoms, 70 k-points, spin-polarised, 800 eV cutoff): 8.1 min on 16 vCPUs (Intel Xeon)."]}}